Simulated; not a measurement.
{"formula": "Eu2Zn2GeSi", "space_group": "P-6m2", "property": "band gap", "method": {"name": "HSE06, without phonons or spin–orbit coupling", "program": "dft", "known_error": "In our tests HSE06 closed several narrow gaps, of up to 0.3 eV, and an optical one of 0.75 eV. A zero can also be false where the real crystal has a lower symmetry."}, "notes": ["The remaining notes are on the crystal's structure and ground state.", "r²SCAN puts Eu's filled 4f levels too high, which narrows the gap of a compound of divalent Eu or closes it, and its volume can be 5% too small.", "r²SCAN can choose the wrong magnetic order in a metal."], "structure": {"cell": {"a": 4.244, "c": 8.603}, "sites": [["Eu", "2g", 0, 0, 0.2482], ["Zn", "1c", "1/3", "2/3", 0], ["Zn", "1f", "2/3", "1/3", 0.5], ["Ge", "1d", "1/3", "2/3", 0.5], ["Si", "1e", "2/3", "1/3", 0]], "relaxed_in": "r²SCAN", "starting_structure": "a calculated one from the Open Quantum Materials Database"}, "values": {"band_gap_eV": 0.0}, "ground_state": {"method": "r²SCAN", "program": "dft", "energy_above_hull_meV_per_atom": 1, "band_gap_eV": 0.0, "magnetic_order": "ferromagnetic"}, "notes_on_the_results": {"notes": ["Neither spin has a gap at the Fermi level in HSE06."]}, "run_times": {"this_property": ["HSE06 single point with band energies, 2 runs (6 atoms, 196 k-points, bands at 7 k-points, spin-polarised): 2.4 min each on 16 vCPUs (Intel Xeon).", "PBEsol+U single point, 2 runs (6 atoms, 32 k-points, spin-polarised): 8 to 9 s each on 4 vCPUs (Intel Xeon).", "PBEsol+U search for the lowest filling of the orbitals (6 atoms, 32 k-points, spin-polarised, light settings): 13 s on 4 vCPUs (Intel Xeon).", "Together these used 79 vCPU-minutes."]}}